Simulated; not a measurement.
{"formula": "MgVAsO6", "space_group": "P-31c", "property": "spin–orbit splittings at the band edges", "method": {"name": "r²SCAN with spin–orbit coupling", "program": "dft", "known_error": "In our tests on 11 semiconductors with no atom heavier than tellurium, r²SCAN's split-off energies were typically 5% under the measured ones (in Carrier and Wei, arXiv:cond-mat/0403409), while its gaps are usually too narrow, and its spin splittings have had only one test against measurement (Sakano et al., arXiv:1205.3005)."}, "notes": ["The bands, and so the gap, were made self-consistent with spin–orbit coupling, with no atom moved.", "The crystal has an inversion, which with time reversal keeps every level twofold, so no band's spins are split.", "Coordinates of k are in the reciprocal axes of the conventional cell.", "The remaining notes are on the crystal's structure and ground state.", "The gap in r²SCAN is typically 20 to 30% too narrow, by our tests."], "structure": {"cell": {"a": 4.832, "c": 9.005}, "sites": [["Mg", "2b", 0, 0, 0], ["V", "2c", "1/3", "2/3", 0.25], ["As", "2d", "2/3", "1/3", 0.25], ["O", "12i", 0.0072, 0.3657, 0.6378]], "relaxed_in": "r²SCAN", "starting_structure": "a calculated one from the Alexandria database"}, "values": {"r²SCAN_gap_without_the_coupling_eV": 1.74, "r²SCAN_gap_with_the_coupling_eV": 1.74, "valence_top_at": "near k = (0.25, 0, 0)", "conduction_bottom_at": "Γ", "valence_spin_splitting_meV": 0, "valence_spin_splitting_coefficient_α_eV_Å": 0, "conduction_spin_splitting_meV": 0, "conduction_spin_splitting_coefficient_α_eV_Å": 0}, "ground_state": {"method": "r²SCAN", "program": "dft", "energy_above_hull_meV_per_atom": 82, "magnetic_order": "none"}, "notes_on_the_results": {"notes": ["Without the coupling, neither edge is a threefold level that lies clear of the other bands, so no split-off energy is given."]}, "run_times": {"this_property": ["r²SCAN+SOC single point with band energies (18 atoms, 75 k-points, with a search for the band edges over many further k-points): 10 s on 16 vCPUs (AMD EPYC)."]}}